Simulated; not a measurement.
{"series": "One layer on WS₂, parallel, on a common lattice", "what_changes": "the upper layer", "about": "These values are gathered from the members' own records, and the series may have further members that aren't given here. A pair of members is compared in the methods that have both. The methods disagree on it if two put it in opposite orders, each by more than any stated margin, and it's otherwise too close to tell if one is within that margin. Signs are counted likewise. A percentage is null where the mean size is within the margin. Agreement between methods doesn't show that they're right.", "quantities": [{"quantity": "the size of the change in the potential's step between the two hollow stackings, in mV", "methods_and_checks": ["Plane-wave PAW DFT in VASP, for free-standing layers with static nuclei, each in its method's own structure. Any values in HSE06 or the RPA are instead single points on the r²SCAN+rVV10 structures. Each layer's type of structure is assumed, and it may never have been made in that form. r²SCAN+rVV10's steps are 10% off measured ones in bilayers and 20% in thicker stacks, for BN and dichalcogenides. It puts MoS₂'s above those of WS₂, MoSe₂ and WSe₂, where the one study of all four puts it lowest. Barriers, binding energies and gaps weren't checked against measurements, and the one wall's width that was is 51% too large. "], "members": [{"member": "WS₂", "r²SCAN+rVV10": 106.3, "LDA": 159.8, "HSE06-D3(BJ)": 95.2}, {"member": "boron phosphide", "r²SCAN+rVV10": 22.0, "LDA": 22.4, "HSE06-D3(BJ)": 31.9}], "agreement": {"margin": 1.0, "all methods": {"on_each_member's_sign": {"agree": 2, "disagree": 0}, "on_each_pair's_order": {"agree": 1, "disagree": 0}}, "LDA against r²SCAN+rVV10": {"on_each_member's_sign": {"agree": 2, "disagree": 0}, "on_each_pair's_order": {"agree": 1, "disagree": 0}, "mean_difference": 27.0, "mean_absolute_difference_as_percent_of_the_mean_size": 42.0, "mean_absolute_difference_in_changes_between_members_as_percent_of_their_mean_size": 63.0}, "HSE06-D3(BJ) against r²SCAN+rVV10": {"on_each_member's_sign": {"agree": 2, "disagree": 0}, "on_each_pair's_order": {"agree": 1, "disagree": 0}, "mean_difference": -0.6, "mean_absolute_difference_as_percent_of_the_mean_size": 16.4, "mean_absolute_difference_in_changes_between_members_as_percent_of_their_mean_size": 24.9}}}, {"quantity": "the binding energy, in meV/Å²"}, {"quantity": "the spacing in the lower hollow, in Å", "methods_and_checks": ["Plane-wave PAW DFT in VASP, for free-standing layers with static nuclei, each in its method's own structure. Any values in HSE06 or the RPA are instead single points on the r²SCAN+rVV10 structures. Each layer's type of structure is assumed, and it may never have been made in that form. r²SCAN+rVV10's steps are 10% off measured ones in bilayers and 20% in thicker stacks, for BN and dichalcogenides. It puts MoS₂'s above those of WS₂, MoSe₂ and WSe₂, where the one study of all four puts it lowest. Barriers, binding energies and gaps weren't checked against measurements, and the one wall's width that was is 51% too large. "], "members": [{"member": "WS₂", "r²SCAN+rVV10": 3.137, "LDA": 2.934}, {"member": "boron phosphide", "r²SCAN+rVV10": 3.384, "LDA": 3.196}], "agreement": {"margin": 0.005, "all methods": {"on_each_member's_sign": {"agree": 2, "disagree": 0}, "on_each_pair's_order": {"agree": 1, "disagree": 0}}, "LDA against r²SCAN+rVV10": {"on_each_member's_sign": {"agree": 2, "disagree": 0}, "on_each_pair's_order": {"agree": 1, "disagree": 0}, "mean_difference": -0.195, "mean_absolute_difference_as_percent_of_the_mean_size": 6.0, "mean_absolute_difference_in_changes_between_members_as_percent_of_their_mean_size": 6.1}}}, {"quantity": "the gap in the hollow that is lower in r²SCAN+rVV10, in eV", "methods_and_checks": ["Plane-wave PAW DFT in VASP, for free-standing layers with static nuclei, each in its method's own structure. Any values in HSE06 or the RPA are instead single points on the r²SCAN+rVV10 structures. Each layer's type of structure is assumed, and it may never have been made in that form. r²SCAN+rVV10's steps are 10% off measured ones in bilayers and 20% in thicker stacks, for BN and dichalcogenides. It puts MoS₂'s above those of WS₂, MoSe₂ and WSe₂, where the one study of all four puts it lowest. Barriers, binding energies and gaps weren't checked against measurements, and the one wall's width that was is 51% too large. "], "members": [{"member": "WS₂", "r²SCAN+rVV10": 1.513, "LDA": 1.338, "HSE06": 1.912}, {"member": "boron phosphide", "r²SCAN+rVV10": 1.029, "LDA": 0.728, "HSE06": 1.265}], "agreement": {"margin": 0.02, "all methods": {"on_each_member's_sign": {"agree": 2, "disagree": 0}, "on_each_pair's_order": {"agree": 1, "disagree": 0}}, "LDA against r²SCAN+rVV10": {"on_each_member's_sign": {"agree": 2, "disagree": 0}, "on_each_pair's_order": {"agree": 1, "disagree": 0}, "mean_difference": -0.238, "mean_absolute_difference_as_percent_of_the_mean_size": 18.7, "mean_absolute_difference_in_changes_between_members_as_percent_of_their_mean_size": 26.0}, "HSE06 against r²SCAN+rVV10": {"on_each_member's_sign": {"agree": 2, "disagree": 0}, "on_each_pair's_order": {"agree": 1, "disagree": 0}, "mean_difference": 0.318, "mean_absolute_difference_as_percent_of_the_mean_size": 25.0, "mean_absolute_difference_in_changes_between_members_as_percent_of_their_mean_size": 33.7}}}]}